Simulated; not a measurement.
{"formula": "LiYRuH6", "space_group": "F-43m", "property": "orbital make-up of the electronic states", "method": {"name": "r²SCAN, with Löwdin's projections of the states", "program": "our DFT code", "known_error": "In our tests on 61 crystals, our DFT code and VASP agreed within 0.05 eV on a centre and 1 point on a share nine times in ten, but another choice of orbitals often changes a share by 10 to 60% of itself, and typically moves a centre by 0.1 eV, or by 0.3 for an early metal's d and 0.7 for a metal's p."}, "notes": ["Our DFT code projects the states on free atoms' orbitals, made orthogonal by Löwdin's method, and our own script averages over energy, so counts and shares are approximate.", "A shell's centre is the mean energy of the middle 80% of its filled states, over all its element's atoms, and its marks are the means around their 10% and 90% points. Its count includes its share of the bonds, so a formally empty shell has one too.", "Energies are from the valence-band top, and states are counted down to −12 eV, or −17 for Y 4d. A shell may have gaps between its marks, so its centre is a mean and needn't be a level. Weight in a distant band can pull a mark far out, and the centre too.", "The shares of the highest filled and the lowest empty state are means over any states that are degenerate with them. Those within 0.3 eV can differ, since a flatter band nearby can outweigh that state.", "The rest of the states lies in shells that aren't named, such as most elements' outer s, or in no orbital, as between the atoms. Most metals' empty p shells aren't projected on, so their neighbours' counts and shares take in part of that weight.", "The d shell of Y is wide enough to take in part of the neighbours' states, so its weight in the filled states can be too high.", "The remaining notes are on the crystal's structure and ground state.", "The gap in r²SCAN is typically 20 to 30% too narrow, by our tests."], "structure": {"cell": {"a": 6.844}, "sites": [["Li", "4a", 0, 0, 0], ["Y", "4b", 0.5, 0.5, 0.5], ["Ru", "4c", 0.25, 0.25, 0.25], ["H", "24g", 0.0032, 0.25, 0.25]], "relaxed_in": "r²SCAN", "starting_structure": "a calculated one, made by putting other elements into a structure from the Materials Project or the Crystallography Open Database and relaxing it with the learned potential PET-OMat"}, "values": {"filled_shells": {"Y 4d": {"electrons_per_atom": 1.8, "centre_eV": -2.03, "lower_mark_eV": -4.5, "upper_mark_eV": -0.1}, "Ru 4d": {"electrons_per_atom": 7.5, "centre_eV": -0.98, "lower_mark_eV": -4.1, "upper_mark_eV": -0.1}, "H 1s": {"electrons_per_atom": 1.2, "centre_eV": -2.79, "lower_mark_eV": -5.1, "upper_mark_eV": -1.1}}, "shares_within_0.3_eV_of_the_valence_band_top_percent": {"Ru 4d": 89, "Y 4d": 7, "H 1s": 2, "the rest": 2}, "shares_within_0.3_eV_of_the_conduction_band_bottom_percent": {"Ru 4d": 47, "Y 4d": 31, "H 1s": 17, "the rest": 6}, "shares_of_the_highest_filled_state_percent": {"Ru 4d": 92, "Y 4d": 7, "H 1s": 1, "the rest": 1}, "shares_of_the_lowest_empty_state_percent": {"Ru 4d": 50, "Y 4d": 29, "H 1s": 16, "the rest": 5}}, "ground_state": {"method": "r²SCAN", "program": "our DFT code", "energy_above_hull_meV_per_atom": 0, "magnetic_order": "none"}, "run_times": {"this_property": ["Our DFT code, r²SCAN single point with density of states (9 atoms, 7×7×7 k-mesh, 14×14×14 k-mesh for the density of states): 15 s on 4 vCPUs (Intel Xeon)."]}}